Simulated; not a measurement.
{"formula": "MgZnTeSe", "space_group": "R3m", "property": "Seebeck coefficient against doping and temperature", "of": {"carriers": "holes"}, "method": {"name": "Boltzmann equation at a constant relaxation time, on r²SCAN's bands with spin–orbit coupling and without rVV10", "program": "The DFT code and BoltzTraP2 26.3.1", "known_error": "In our only tests with gaps over 1 eV in r²SCAN, on three oxides and TiCoSb, whose gaps reach 2.2 eV, it fell short of all 14 measured coefficients, typically by a third."}, "notes": ["BoltzTraP2 interpolated the bands from 137 k-points that symmetry leaves distinct, and misses further points near the edges by about 1 meV.", "Each mass is that of one parabolic band with as many holes and the same conductivity or Seebeck coefficient.", "While one sign of carrier conducts, the coefficient depends on how the relaxation time changes with energy, and not on its length. The second set of values has scattering in proportion to the density of states, which in doped crystals missed measurements by more, nearly always falling short, and sometimes had the wrong sign.", "The highest power factor is sought among the dopings of 10¹⁷ to 10²¹ per cm³ that give the coefficient the carriers' own sign, and leave the Fermi level within 0.5 eV of the gap.", "Doping only moves the Fermi level in the static crystal's bands, which is crude at 10²¹ per cm³. Phonon drag and polarons are left out, and whether the crystal can be so doped or so heated isn't calculated.", "The remaining notes are on the crystal's structure and ground state.", "The gap in r²SCAN+rVV10 is typically 20 to 30% too narrow, by our tests.", "With spin–orbit coupling a gap in r²SCAN+rVV10 is usually too narrow, so it needn't be nearer the real one than the gap without."], "caution": "Some of these results are doubtful; see the notes after them.", "values": {"net_doping_per_cm3": [1e+18, 1e+19, 1e+20, 1e+21], "seebeck_coefficient_microvolt_per_K": {"300 K": [427, 238, 87, 26], "600 K": [525, 329, 149, 51], "900 K": [582, 385, 197, 76]}, "seebeck_coefficient_with_scattering_by_density_of_states_microvolt_per_K": {"300 K": [353, 168, 48, 7], "600 K": [457, 263, 95, 11], "900 K": [516, 320, 136, 21]}, "seebeck_coefficient_by_axis_microvolt_per_K": {"a": {"300 K": [428, 238, 88, 24], "600 K": [525, 329, 148, 49], "900 K": [581, 384, 196, 74]}, "c": {"300 K": [397, 205, 52, 60], "600 K": [506, 312, 161, 105], "900 K": [625, 431, 268, 143]}}, "conductivity_over_relaxation_time_1e18_per_ohm_m_s": {"300 K": [0.078, 0.76, 6.1, 29], "600 K": [0.061, 0.6, 5.2, 29], "900 K": [0.051, 0.5, 4.5, 29]}, "conductivity_over_relaxation_time_by_axis_1e18_per_ohm_m_s": {"a": {"300 K": [0.12, 1.1, 9.0, 42], "600 K": [0.091, 0.89, 7.8, 42], "900 K": [0.075, 0.74, 6.7, 41]}, "c": {"300 K": [0.0047, 0.043, 0.22, 3.5], "600 K": [0.0029, 0.027, 0.2, 3.5], "900 K": [0.0025, 0.024, 0.22, 3.6]}}, "fermi_level_below_the_valence_band_top_eV": {"300 K": [-0.06, 0.0, 0.11, 0.4], "600 K": [-0.19, -0.07, 0.08, 0.39], "900 K": [-0.34, -0.16, 0.04, 0.38]}, "conductivity_mass_in_electron_masses": {"300 K": [0.36, 0.37, 0.46, 0.97], "600 K": [0.46, 0.47, 0.54, 0.97], "900 K": [0.56, 0.56, 0.62, 0.99]}, "seebeck_mass_in_electron_masses": {"300 K": [0.6, 0.61, 0.66, 0.86], "600 K": [0.64, 0.64, 0.65, 0.86], "900 K": [0.66, 0.66, 0.67, 0.88]}, "highest_power_factor_over_relaxation_time_1e10_W_per_m_K2_s": {"300 K": 5.4, "600 K": 12, "900 K": 18}, "doping_at_that_power_factor_per_cm3": {"300 K": 4e+19, "600 K": 8e+19, "900 K": 2e+20}, "seebeck_coefficient_at_that_power_factor_microvolt_per_K": {"300 K": 140, "600 K": 162, "900 K": 159}, "gap_of_these_bands_eV": 1.97}, "structure": {"cell": {"a": 4.263, "c": 20.817}, "sites": [["Mg", "3a", 0, 0, 0], ["Zn", "3a", 0, 0, 0.4881], ["Te", "3a", 0, 0, 0.8654], ["Se", "3a", 0, 0, 0.37]], "relaxed_in": "r²SCAN+rVV10", "starting_structure": "a calculated one, made by putting other elements into a structure from the Materials Project or the Crystallography Open Database and relaxing it with the learned potential PET-OMat"}, "ground_state": {"method": "r²SCAN+rVV10", "program": "dft", "energy_above_hull_meV_per_atom": 38, "magnetic_order": "none"}, "notes_on_the_results": {"notes": ["The bands have a gap of 1.97 eV, against a gap of 2.22 eV without spin–orbit coupling.", "Within 0.3 eV of their top, the valence bands have maxima at Γ (one valley) and at Γ (one valley, 0.30 eV lower).", "The values without an axis are for grains of all orientations side by side. It can conduct under 5% as well along c as it does at best, so the coefficient there is of little use."]}, "run_times": {"this_property": ["r²SCAN single point, 2 runs (4 atoms): 8 s (108 k-points) and 24 s (392 k-points) on 4 vCPUs.", "r²SCAN single point with band energies, 2 runs (4 atoms, 108 k-points): 4 s (bands at 3 k-points) and 12 s (bands at 68 k-points) on 4 vCPUs (Intel Xeon).", "r²SCAN+SOC single point with band energies, 4 runs (4 atoms, 108 k-points): from 14 s (bands at 3 k-points) to 41 s (bands at 70 k-points) on 4 vCPUs, summing to 90 s.", "BoltzTraP2, band interpolation and Boltzmann transport (4 atoms, 10 bands, 137 irreducible k-points): 16 s on 4 vCPUs (AMD EPYC).", "BoltzTraP2, band interpolation and search for valleys (4 atoms, 10 bands, 137 irreducible k-points): 13 s on 4 vCPUs (AMD EPYC).", "Together these used 11 vCPU-minutes."]}}